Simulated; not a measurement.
{"formula": "Cu5Au6Al", "space_group": "P2/m", "property": "orbital make-up of the electronic states", "method": {"name": "r²SCAN, with Löwdin's projections of the states", "program": "our DFT code", "known_error": "In our tests on 61 crystals, our DFT code and VASP agreed within 0.05 eV on a centre and 1 point on a share nine times in ten, but another choice of orbitals often changes a share by 10 to 60% of itself, and typically moves a centre by 0.1 eV, or by 0.3 for an early metal's d and 0.7 for a metal's p."}, "notes": ["Our DFT code projects the states on free atoms' orbitals, made orthogonal by Löwdin's method, and our own script averages over energy, so counts and shares are approximate.", "A shell's centre is the mean energy of the middle 80% of its filled states, over all its element's atoms, and its marks are the means around their 10% and 90% points. Its count includes its share of the bonds, so a formally empty shell has one too.", "Energies are from the Fermi level, and states are counted down to −12 eV, or −17 for Al 3p. A shell may have gaps between its marks, so its centre is a mean and needn't be a level. Weight in a distant band can pull a mark far out, and the centre too.", "Densities of states are of both spins, and are converged to about 5%, except beside narrow peaks and in dips. Those at the Fermi level are averaged over about 0.1 eV, so beside a steep edge they take in its tail.", "These states are calculated without spin–orbit coupling, which would split Au 5d."], "caution": "Some of these results are doubtful; see the notes after them.", "values": {"filled_shells": {"Cu 3d": {"electrons_per_atom": 9.8, "centre_eV": -2.55, "lower_mark_eV": -4.5, "upper_mark_eV": -1.8}, "Au 5d": {"electrons_per_atom": 9.7, "centre_eV": -5.05, "lower_mark_eV": -6.7, "upper_mark_eV": -2.6}, "Al 3p": {"electrons_per_atom": 2.7, "centre_eV": -4.54, "lower_mark_eV": -7.9, "upper_mark_eV": -0.6}}, "states_at_the_fermi_level_per_eV_per_atom": 0.28, "mean_states_per_eV_per_atom_in_ranges_from_the_fermi_level": {"−1.5 to 0 eV": 0.34, "−0.3 to 0 eV": 0.3, "0 to 0.3 eV": 0.28, "0 to 1.5 eV": 0.26}, "shares_at_the_fermi_level_percent": {"Cu 3d": 16, "Au 5d": 15, "Al 3p": 12, "the rest": 57}, "states_at_the_fermi_level_per_eV_per_atom_of_its_element": {"Cu 3d": 0.1, "Au 5d": 0.085, "Al 3p": 0.41}}, "structure": {"cell": {"a": 4.558, "b": 5.754, "c": 7.071, "beta": 107.7}, "sites": [["Cu", "1a", 0, 0, 0], ["Cu", "2m", 0.2632, 0, 0.6608], ["Cu", "2n", 0.2627, 0.5, 0.6592], ["Au", "2j", 0.5, 0.2496, 0], ["Au", "4o", 0.2248, 0.2498, 0.3293], ["Al", "1b", 0, 0.5, 0]], "relaxed_in": "r²SCAN", "starting_structure": "a calculated one from the Alexandria database"}, "ground_state": {"method": "r²SCAN", "program": "our DFT code", "energy_above_hull_meV_per_atom": 0, "magnetic_order": "none"}, "notes_on_the_results": {"notes": ["Within 1.5 eV of the Fermi level the density of states, per eV and atom and averaged over about 0.1 eV, is highest (0.51) at the lower end of that range. Within 1.5 eV of the Fermi level it is lowest (0.23) at +0.45 eV.", "The rest of the states lies in shells that aren't named, such as most elements' outer s, or in no orbital, as between the atoms. At the Fermi level it is so large that the named shells are a poor description. Most metals' empty p shells aren't projected on, so their neighbours' counts and shares take in part of that weight."]}, "run_times": {"this_property": ["Our DFT code, r²SCAN single point with density of states (12 atoms, 288 k-points, 1,800-point k-mesh for the density of states): 70 s on 16 vCPUs (AMD EPYC)."]}}